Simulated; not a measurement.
{"formula": "Mg6IrBi2", "space_group": "Immm", "property": "orbital make-up of the electronic states", "method": {"name": "r²SCAN+rVV10, with Löwdin's projections of the states", "program": "our DFT code", "known_error": "In our tests on 61 crystals, our DFT code and VASP agreed within 0.05 eV on a centre and 1 point on a share nine times in ten, but another choice of orbitals often changes a share by 10 to 60% of itself, and typically moves a centre by 0.1 eV, or by 0.3 for an early metal's d and 0.7 for a metal's p."}, "notes": ["Our DFT code projects the states on free atoms' orbitals, made orthogonal by Löwdin's method, and our own script averages over energy, so counts and shares are approximate.", "A shell's centre is the mean energy of the middle 80% of its filled states, over all its element's atoms, and its marks are the means around their 10% and 90% points. Its count includes its share of the bonds, so a formally empty shell has one too.", "Energies are from the Fermi level, and states are counted down to −12 eV, or −17 for Bi 6s and Bi 6p. A shell may have gaps between its marks, so its centre is a mean and needn't be a level. Weight in a distant band can pull a mark far out, and the centre too.", "Densities of states are of both spins, and are converged to about 5%, except beside narrow peaks and in dips. Those at the Fermi level are averaged over about 0.1 eV, so beside a steep edge they take in its tail.", "These states are calculated without spin–orbit coupling, which would split Bi 6p and Ir 5d."], "caution": "Some of these results are doubtful; see the notes after them.", "structure": {"cell": {"a": 4.599, "b": 6.968, "c": 14.02}, "sites": [["Mg", "4g", 0, 0.2047, 0], ["Mg", "8l", 0, 0.2671, 0.3558], ["Ir", "2b", 0, 0.5, 0.5], ["Bi", "4j", 0.5, 0, 0.3253]], "relaxed_in": "r²SCAN+rVV10", "starting_structure": "a calculated one from the Alexandria database"}, "values": {"filled_shells": {"Ir 5d": {"electrons_per_atom": 9.0, "centre_eV": -1.97, "lower_mark_eV": -2.8, "upper_mark_eV": -1.3}, "Bi 6s": {"electrons_per_atom": 1.9, "centre_eV": -11.18, "lower_mark_eV": -11.5, "upper_mark_eV": -8.3}, "Bi 6p": {"electrons_per_atom": 4.8, "centre_eV": -2.66, "lower_mark_eV": -4.3, "upper_mark_eV": -1.0}}, "states_at_the_fermi_level_per_eV_per_atom": 0.3, "mean_states_per_eV_per_atom_in_ranges_from_the_fermi_level": {"−1.5 to 0 eV": 0.44, "−0.3 to 0 eV": 0.32, "0 to 0.3 eV": 0.38, "0 to 1.5 eV": 0.21}, "shares_at_the_fermi_level_percent": {"Bi 6p": 27, "Ir 5d": 6, "Bi 6s": 2, "the rest": 66}, "states_at_the_fermi_level_per_eV_per_atom_of_its_element": {"Ir 5d": 0.15, "Bi 6s": 0.022, "Bi 6p": 0.36}}, "ground_state": {"method": "r²SCAN+rVV10", "program": "our DFT code", "energy_above_hull_meV_per_atom": 60, "magnetic_order": "none"}, "notes_on_the_results": {"notes": ["Within 1.5 eV of the Fermi level the density of states, per eV and atom and averaged over about 0.1 eV, is highest (1.03) at the lower end of that range. Within 1.5 eV of the Fermi level it is lowest (0.075) at the upper end of that range.", "The rest of the states lies in shells that aren't named, such as most elements' outer s, or in no orbital, as between the atoms. At the Fermi level it is so large that the named shells are a poor description. Most metals' empty p shells aren't projected on, so their neighbours' counts and shares take in part of that weight.", "The remaining notes are on the crystal's structure and ground state.", "Another structure of this formula, one from Alexandria in space group P-62m, lies 27 meV per atom below the crystal."]}, "run_times": {"this_property": ["Our DFT code, r²SCAN+rVV10 single point with density of states (9 atoms, 8×8×8 k-mesh, 15×15×15 k-mesh for the density of states): 71 s on 16 vCPUs (Intel Xeon)."]}}